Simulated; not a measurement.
{"formula": "NaEuMnH6", "space_group": "F-43m", "property": "magnetic ordering temperature, exchange couplings and magnons", "method": {"name": "r²SCAN+U (U = 5.4 eV on Eu and 1.7 eV on Mn) linear response, with a classical Monte Carlo", "program": "The DFT code and UppASD 6.0.2", "known_error": "It gave 0.5 to 2.9 times the measured one, and came within a quarter for none."}, "notes": ["These values belong to the calculated collinear order, which may well not be the real one, and another order would have others.", "The spins are turned slightly, with all the electrons free to relax, and the energy is mapped on E = −Σ J e·e over pairs of unit vectors, so a positive J favours parallel spins.", "The model leaves out anisotropy, which can hold a collinear order against a small gain.", "The Curie–Weiss temperature is much rougher than an ordering temperature, and can have the wrong sign where couplings compete.", "A coupling's neighbours are the number of such pairs that an atom of its first site has, on average.", "With a U the couplings and magnons may still be too strong. Classical spins order too low, which can hide that in the temperature.", "The remaining notes are on the crystal's structure and ground state.", "r²SCAN can make the volume of a compound of divalent Eu 5% too small.", "r²SCAN puts europium's filled 4f states too high, so the real gap may be much wider than r²SCAN's.", "r²SCAN can choose the wrong magnetic order, or give one to a crystal that really has none."], "caution": "Some of these results are doubtful; see the notes after them.", "structure": {"cell": {"a": 7.212}, "sites": [["Na", "4a", 0, 0, 0], ["Eu", "4b", 0.5, 0.5, 0.5], ["Mn", "4c", 0.25, 0.25, 0.25], ["H", "24g", 0.0224, 0.25, 0.25]], "relaxed_in": "r²SCAN", "starting_structure": "a calculated one, made by putting other elements into a structure from the Materials Project or the Crystallography Open Database and relaxing it with the learned potential PET-OMat"}, "values": {"curie_temperature_K": null, "mean_field_temperature_K": null, "curie_weiss_temperature_K": -11, "model_keeps_the_order": false, "magnon_bandwidth_meV": null, "mean_spins_with_what_they_induce_μB": {"Eu": 6.99, "Mn": 1.99}, "chief_couplings": [{"pair": "Eu–Mn", "distance_Å": 3.12, "neighbours": 2, "spins": "opposed", "J_meV": -5.5}, {"pair": "Eu–Mn", "distance_Å": 3.12, "neighbours": 2, "spins": "opposed", "J_meV": 2.73}, {"pair": "Eu–Eu", "distance_Å": 5.1, "neighbours": 10, "spins": "parallel", "J_meV": 0.09}, {"pair": "Eu–Eu", "distance_Å": 5.1, "neighbours": 2, "spins": "parallel", "J_meV": -0.08}, {"pair": "Mn–Mn", "distance_Å": 5.1, "neighbours": 2, "spins": "parallel", "J_meV": -0.75}, {"pair": "Mn–Mn", "distance_Å": 5.1, "neighbours": 10, "spins": "parallel", "J_meV": -0.1}]}, "ground_state": {"method": "r²SCAN", "program": "dft", "energy_above_hull_meV_per_atom": 0, "magnetic_order": "ferrimagnetic"}, "notes_on_the_results": {"notes": ["Europium's couplings are weak, so they can be sensitive to the PAW data, to the U, and to the orbitals on which that acts, which here are orthogonalised pseudo-atomic ones.", "In this calculation it is an insulator.", "All of one atom's couplings add up to: Eu +6.59, Mn +3.40 meV. In such a sum each counts as positive where it favours this order. The model fades them out between 7 and 14 Å, and each sum is of the faded ones, though the chief couplings are given whole. Pairs that the crystal's symmetry relates have different couplings in this order, which no Heisenberg model on a rigid lattice would give. One cause may be that the order strains the cell, so that the pairs' lengths differ from those listed by up to 0.03 Å. The couplings are therefore averaged, and then add up to: Eu +6.59, Mn +3.40 meV. In the model, parallel spins lie 5.9 meV per spin above this order, with the structure held.", "In the model this order is stable against every small turn, so no spiral, canting or other order lies lower. That is for the averaged couplings. With those that were calculated, a small turn lowers this order's energy markedly, so a canted state or another order may lie lower.", "In a classical Monte Carlo (UppASD) it orders at 12 K, against 20 K in mean field. In a ferrimagnet the Curie–Weiss temperature describes only the susceptibility far above the transition, and says little about the transition itself.", "Magnons, by UppASD's linear spin-wave theory without anisotropy: their band is 4.3 meV wide, and the stiffness D of ħω = Dq² is 6.9 meV Å². That is an exchange stiffness A of 0.15 pJ/m. But the long waves depend too much on distant couplings for that to be given as a value.", "Since the couplings that were calculated leave this order far from stable, neither its ordering temperatures nor its magnons count as values.", "The response is on a k-mesh of 96 points, with a smearing of 0.05 eV.", "With the same couplings, quantum spins that all had one S would have mean-field and Curie–Weiss temperatures (S + 1)/S times as large as these classical ones. But the model's moments differ in size, and if the real spins do too, no such factor holds.", "The remaining notes are on the crystal's structure and ground state.", "A distortion to a lower symmetry strains the crystal by up to 1.0% and shifts atoms by up to 0.03 Å, which is averaged out in the structure that is given."]}, "run_times": {"this_property": ["r²SCAN+U single point (18 atoms, 90 k-points, spin-polarised, light settings): 29 s on 4 vCPUs (Intel Xeon).", "r²SCAN+U single point with exchange couplings (18 atoms, 96 k-points, spin-polarised): 4.2 min on 8 vCPUs (Intel Xeon).", "UppASD, classical Heisenberg Monte Carlo temperature scan with the model's ground state and spin waves (4 spins and 548 couplings per cell, supercells of some thousands of spins): 2.4 min on 2 vCPUs (AMD EPYC).", "Together these used 40 vCPU-minutes."]}}